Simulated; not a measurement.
{"formula": "SrBi6V4O20", "space_group": "P-1", "property": "Seebeck coefficient against doping and temperature", "of": {"carriers": "electrons"}, "method": {"name": "Boltzmann equation at a constant relaxation time, on r²SCAN's bands with spin–orbit coupling", "program": "The DFT code and BoltzTraP2 26.3.1", "known_error": "In our only tests with gaps over 1 eV in r²SCAN, on three oxides and TiCoSb, whose gaps reach 2.2 eV, it fell short of all 14 measured coefficients, typically by a third. Our checks add no k-points between the lines that a note describes, so a value can occasionally be off by several times what they show, above all where many bands cross near an edge, as in a supercell."}, "notes": ["Each mass is that of one parabolic band with as many electrons and the same conductivity or Seebeck coefficient.", "The values without an axis are for grains of all orientations side by side. In so low a symmetry the axes are the conductivity's principal ones, which are found anew at each doping and temperature.", "While one sign of carrier conducts, the coefficient depends on how the relaxation time changes with energy, and not on its length. The second set of values has scattering in proportion to the density of states, which in doped crystals missed measurements by more, nearly always falling short, and sometimes had the wrong sign.", "The highest power factor is sought among the dopings of 10¹⁷ to 10²¹ per cm³ that give the coefficient the carriers' own sign, and leave the Fermi level within 0.5 eV of the gap.", "Doping only moves the Fermi level in the static crystal's bands, which is crude at 10²¹ per cm³. Phonon drag and polarons are left out, and whether the crystal can be so doped or so heated isn't calculated.", "The remaining notes are on the crystal's structure and ground state.", "With spin–orbit coupling a gap in r²SCAN is usually too narrow, so it needn't be nearer the real one than the gap without."], "caution": "Some of these results are doubtful; see the notes after them.", "structure": {"cell": {"a": 7.149, "b": 7.95, "c": 9.384, "alpha": 106.65, "beta": 93.75, "gamma": 112.68}, "sites": [["Sr", "1a", 0, 0, 0], ["Bi", "2i", 0.2008, 0.7104, 0.6705], ["Bi", "2i", 0.3438, 0.1264, 0.519], ["Bi", "2i", 0.4235, 0.7913, 0.0713], ["V", "2i", 0.0533, 0.275, 0.7596], ["V", "2i", 0.3446, 0.3945, 0.2607], ["O", "2i", 0.0529, 0.791, 0.4258], ["O", "2i", 0.1059, 0.2439, 0.2741], ["O", "2i", 0.1296, 0.8314, 0.1447], ["O", "2i", 0.1692, 0.5254, 0.837], ["O", "2i", 0.2318, 0.1804, 0.7575], ["O", "2i", 0.3345, 0.9097, 0.8959], ["O", "2i", 0.3541, 0.3048, 0.0751], ["O", "2i", 0.3745, 0.6313, 0.3143], ["O", "2i", 0.4453, 0.9636, 0.6281], ["O", "2i", 0.4691, 0.6257, 0.6305]], "relaxed_in": "r²SCAN", "starting_structure": "a calculated one from the Materials Project"}, "values": {"net_doping_per_cm3": [1e+18, 1e+19, 1e+20, 1e+21], "seebeck_coefficient_microvolt_per_K": {"300 K": [-699, -501, -302, -96], "600 K": [-738, -539, -340, -137], "900 K": [-768, -569, -371, -171]}, "seebeck_coefficient_with_scattering_by_density_of_states_microvolt_per_K": {"300 K": [-677, -479, -281, -88], "600 K": [-737, -539, -341, -144], "900 K": [-772, -574, -376, -178]}, "seebeck_coefficient_by_axis_microvolt_per_K": {"best conducting": {"300 K": [-694, -495, -296, -89], "600 K": [-729, -530, -331, -125], "900 K": [-757, -558, -359, -158]}, "second": {"300 K": [-700, -502, -303, -101], "600 K": [-741, -543, -344, -141], "900 K": [-774, -576, -377, -182]}, "third": {"300 K": [-719, -521, -322, -114], "600 K": [-759, -561, -362, -161], "900 K": [-788, -589, -390, -189]}}, "conductivity_over_relaxation_time_1e18_per_ohm_m_s": {"300 K": [0.0048, 0.048, 0.47, 3.6], "600 K": [0.0028, 0.028, 0.28, 2.3], "900 K": [0.002, 0.02, 0.2, 1.7]}, "conductivity_over_relaxation_time_by_axis_1e18_per_ohm_m_s": {"best conducting": {"300 K": [0.0085, 0.085, 0.83, 6.2], "600 K": [0.0047, 0.047, 0.46, 3.7], "900 K": [0.0032, 0.032, 0.32, 2.7]}, "second": {"300 K": [0.0035, 0.035, 0.34, 2.7], "600 K": [0.0021, 0.021, 0.21, 1.7], "900 K": [0.0015, 0.015, 0.15, 1.3]}, "third": {"300 K": [0.0024, 0.024, 0.24, 2.0], "600 K": [0.0016, 0.016, 0.16, 1.4], "900 K": [0.0013, 0.013, 0.13, 1.2]}}, "fermi_level_above_the_conduction_band_bottom_eV": {"300 K": [-0.16, -0.1, -0.04, 0.03], "600 K": [-0.37, -0.25, -0.13, 0.0], "900 K": [-0.6, -0.42, -0.24, -0.04]}, "conductivity_mass_in_electron_masses": {"300 K": [5.9, 5.9, 6.0, 7.7], "600 K": [10, 10, 10, 12], "900 K": [14, 14, 14, 16]}, "seebeck_mass_in_electron_masses": {"300 K": [4.9, 4.9, 4.8, 3.4], "600 K": [3.3, 3.3, 3.3, 2.7], "900 K": [2.8, 2.8, 2.8, 2.5]}, "highest_power_factor_over_relaxation_time_1e10_W_per_m_K2_s": {"300 K": 5.7, "600 K": 5.0, "900 K": 5.2}, "doping_at_that_power_factor_per_cm3": {"300 K": 3e+20, "600 K": 5e+20, "900 K": 7e+20}, "seebeck_coefficient_at_that_power_factor_microvolt_per_K": {"300 K": -198, "600 K": -199, "900 K": -198}, "gap_of_these_bands_eV": 2.98}, "ground_state": {"method": "r²SCAN", "program": "dft", "energy_above_hull_meV_per_atom": 0, "magnetic_order": "none"}, "notes_on_the_results": {"notes": ["The electrons are so heavy that they may hop rather than move in bands, which the calculation assumes.", "The bands have a gap of 2.98 eV, against a gap of 3.16 eV without spin–orbit coupling.", "Within 0.3 eV of their bottom, the conduction bands have minima at the zone-boundary point k = (0, 0, 0.5) (one valley), at the zone-boundary point k = (0.5, −0.5, 0) (one valley, 0.17 eV higher) and at a point near k = (0.45, −0.22, 0.46) (2 valleys, 0.29 eV higher). Here k is in the reciprocal axes of the conventional cell. Valleys with a barrier of under 15 meV between them count as one. Where two bands cross, the interpolation can make the crossing look like a valley.", "The sums count the calculated bands' states within 1.2 eV of the band edges, with BoltzTraP2's limit on the Fermi function's argument (fd._FD_XMAX) set to 60. For the second set, our script finds the mean squared velocity at each energy in bins of 0.005 meV, on up to eight randomly shifted k-meshes.", "BoltzTraP2 interpolated the bands from 1,019 k-points that symmetry leaves distinct, and misses further points near the edges by about 1 meV. The crystal's lattice planes lie up to 8.8 Å apart, so each k-point near a band edge was put on a line of 16 across the zone, at right angles to those planes. As a check, the sums were repeated with lines of half as many, and with a Fourier series that is smoother from one line to the next, each time with other random shifts. That changes the given tables of Seebeck coefficients and conductivities by 1% or less, with a coefficient's size taken as at least 86 μV/K and at most 500.", "The remaining notes are on the crystal's structure and ground state.", "The ground state's band edges weren't searched for again with spin–orbit coupling, so its gap with that may be too wide.", "Without spin–orbit coupling, a wide gap in r²SCAN of an oxide of Bi is typically within about 10% of the measured edge of absorption."]}, "run_times": {"this_property": ["r²SCAN+SOC single point with band energies, 2 runs (31 atoms, 24 k-points): 59 s (bands at 51 k-points) and 2.8 min (bands at 126 k-points) on 16 vCPUs (AMD EPYC).", "r²SCAN+SOC single point with band energies, 7 runs (31 atoms, 24 k-points): from 5.1 min to 15 min (both of those: bands at 127 k-points) on 16 vCPUs (Intel Xeon), summing to 66 min.", "BoltzTraP2, band interpolation and Boltzmann transport, 3 runs (31 atoms, 23 bands): from 14 s (511 irreducible k-points) to 23 s (1,019 irreducible k-points) on 4 vCPUs (AMD EPYC), summing to 59 s.", "BoltzTraP2, band interpolation and search for valleys (31 atoms, 23 bands, 137 irreducible k-points): 2 s on 4 vCPUs (AMD EPYC).", "Together these used 19 vCPU-hours."]}}